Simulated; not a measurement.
{"fragment": "Ti(N(CH3)2)2Cl2", "formula": "TiC4H12N2Cl2", "covered_by": "Si*, 16 in the cell, or 8.8 a nm²", "face": "C54-TiSi₂(111)", "about": "Part of a network of reactions for the thermal atomic layer deposition of TiSi2 on itself. The slab was cut from the crystal at rev-vdW-DF2's lattice (a = 4.805, b = 8.267, c = 8.541 Å), and is 6.9 Å thick, with its lowest 42% of atoms held and Si outermost. In rev-vdW-DF2 it had the lowest surface energy of 26 endings of 9 low-index faces that aren't polar, each in its smallest cell, at chemical potentials midway between those of the film's equilibria with its two neighbouring solids. In rev-vdW-DF2's tests of this slab with Cl, CO and an adatom, a finer k-mesh than the energies' moved an energy of adsorption by up to 0.01 eV (1.1%), a wider cell (where the site was the same) by 0.006 eV (0.5%), and more held layers by 0.04 eV (3.5%), where the percentages are of those energies' mean size. The film is taken to be this form of the crystal, though it may grow in another, or be amorphous.", "method": "Plane-wave PAW DFT in our DFT code. rev-vdW-DF2 made the structures and vibrations, from starts that learned potentials proposed, and r²SCAN+rVV10, optB88-vdW and RPBE are single points on those structures. optB88-vdW is close kin to rev-vdW-DF2, so their agreement shows little. RPBE has no dispersion, so it binds large fragments too weakly, to the slab and to each other. A star marks what is adsorbed. Energies are electronic, with no zero-point energy unless they say so. PET-MAD ran with D3 dispersion. The slab is Ti32Si64, with its lowest 40 atoms held, in a cell of 1.82 nm² by 27.5 Å, with a dipole correction. Its k-mesh is 2×2 shifted for structures and 2×2 shifted for energies, which are extrapolated from a Gaussian smearing of 0.2 eV. Each energy had a search for lower electronic states. rev-vdW-DF2's also tested for a magnet, and the other methods have spin only where it found one. In a bond or a structure the slab's atoms are marked (s) and the layer's (l), and z is from the slab's highest atom under the layer alone. Atoms count as bonded within 1.22 times the sum of their covalent radii plus 0.1 Å, and hollows of different stacking aren't told apart. Wavenumbers are with the slab held still, so by the reduced mass the stretch of a bond to one of its atoms is too low, by up to about half where that atom is much the lighter. The layer is held still too, so the stretch of a heavy atom's bond to one of its light atoms can be several times too low. The layer serves as the surface. Its atoms stay near their places in the lowest arrangement found in which all touch the slab, and none of the slab's moves by over about 1.8 Å. Each energy is taken against that layer alone. Whatever the equation names is added to the whole layer. Whether such a layer would form, or last at a process's temperature, isn't tested here.", "the_layer_alone_in_rev-vdW-DF2": {"copies_by_their_bonds": {"Si to 2 Si and 1 Ti": 7, "Si to 4 Si and 2 Ti": 5, "Si to 2 Si and 2 Ti": 2, "Si to 3 Si and 2 Ti": 1, "Si to 1 Si and 1 Ti": 1}, "contacts_of_bonding_length_between_copies": {"Si–Si": 14}, "it_rebuilds_the_face": "It moves atoms of the slab by up to about 1.2 Å."}, "known_errors": ["Against 9 binding energies of H, O and small molecules on Ru, Rh and Ir, derived from measurements, the mean absolute error was 0.33 eV (29% of the mean size) in rev-vdW-DF2, 0.49 (43%) in r²SCAN+rVV10, 0.33 (29%) in optB88-vdW and 0.29 (25%) in RPBE. In rev-vdW-DF2, all of them were too strong. RPBE's error is mostly that of NH₃ and two alkanes, which it binds too weakly or not at all. In rev-vdW-DF2, 7 differences between them of over 0.2 eV (0.61 on average) were 25% off, and 100% had the right sign. So rev-vdW-DF2 missed our pass mark (0.2 eV and 25%, with differences under 50% off and 85% right in sign). Trends between faces are barely tested. No measured case had a halogen, a precursor or a large ligand, or was on Mo or a compound.", "In all 26 whole reactions that were checked against tabulated enthalpies (of metal halides, carbonyls and RuO₄), all four methods put the way from the gaseous precursor to the film too far uphill, by a mean 1.6 to 1.9 eV a molecule (47% to 57% of the mean size). Their spread doesn't show this error, and how it's shared among the steps is unknown.", "That check is of clean faces. Among spectators only two values were checked, water's binding among O on Ru and CO's barrier to burning among O on Rh (with 0.44 of a layer, against the measured 0.5), and the mean absolute error was 0.18 eV (20% of the mean size) in rev-vdW-DF2, 0.33 (37%) in r²SCAN+rVV10, 0.18 (21%) in optB88-vdW and 0.27 (30%) in RPBE. These are too few for a pass.", "A lower arrangement may exist. A fragment that is no step's reactant has seldom had such a start.", "Of 161 random states and tops on covered faces, a search twice as long from another seed found one lower by over 0.1 eV for 29 (18%), by 1.12 eV at most, and only a higher one for 25. It found one for 1 of the 2 that had none.", "In 14 random cases with no spin in the narrower cells, VASP's r²SCAN+rVV10 gave the saddles' heights over their two ends within 0.008 eV of this program's on average (1.0% of their mean size), and 0.04 eV at worst."], "search": "The learned potential PET-MAD relaxed 112 starts, and then 96 changes to the lowest. The starts brought the free molecule down onto the layer, so a lower form may lie behind a barrier. Another learned potential relaxed the lowest again, with more starts. DFT relaxed 4 of the proposed structures.", "reaction": "Ti(N(CH3)2)2Cl2(g) → Ti(N(CH3)2)2Cl2*", "its_energy_eV": {"covered": {"rev-vdW-DF2": -0.85, "optB88-vdW": -1.02, "signs": "differ, but only by RPBE's"}, "clean": {"rev-vdW-DF2": -1.73, "r²SCAN+rVV10": -1.84, "optB88-vdW": -1.83, "RPBE": 0.17}}, "rise_from_the_clean_face_eV": {"rev-vdW-DF2": 0.88, "optB88-vdW": 0.8, "signs": "agree"}, "in_rev-vdW-DF2": {"bonded": "no bond to the slab", "bonded_on_the_clean_face": "Ti to 2 Si and 1 Ti; N to 1 Si (×2)", "bonds_to_the_slab_Å": "none, and the nearest contact is 2.91 Å", "own_bonds_Å": {"Ti1–N6": 1.87, "C2–N6": 1.46, "N6–C7": 1.45, "Ti1–N15": 1.89, "C11–N15": 1.45, "N15–C16": 1.46, "Ti1–Cl20": 2.26, "Ti1–Cl21": 2.24}, "bader_charge_e": -0.04, "bader_charges_e": {"Ti1": 1.92, "C2": 0.32, "N6": -1.1, "C7": 0.33, "C11": 0.34, "N15": -1.1, "C16": 0.31, "Cl20": -0.62, "Cl21": -0.6}, "work_function_eV": {"the_layer_alone": 4.85, "with_it": 4.9}, "wavenumbers_cm-1": "19 25 37 39 46 50 94 99 101 107 114 116 129 143 187 203 207 225 237 278 309 325 330 386 437 566 594 927 934 1034 1039 1042 1046 1090 1096 1134 1142 1233 1241 1378 1380 1401 1404 1405 1411 1419 1428 1428 1430 1448 1451 2857 2862 2874 2882 2909 2919 2927 2936 2977 2992 3004 3011", "structure_Å": "Ti1 0.00 0.00 4.34; C2 2.70 -0.78 4.81; H3 3.38 -1.28 4.10; H4 3.30 -0.28 5.58; H5 2.09 -1.56 5.30; N6 1.85 0.18 4.11; C7 2.58 1.28 3.51; H8 3.27 0.92 2.73; H9 1.88 2.00 3.06; H10 3.18 1.81 4.28; C11 0.14 -2.95 3.51; H12 1.21 -2.76 3.34; H13 -0.27 -3.41 2.59; H14 0.03 -3.68 4.33; N15 -0.57 -1.72 3.82; C16 -2.00 -1.91 4.01; H17 -2.47 -2.30 3.09; H18 -2.49 -0.95 4.25; H19 -2.19 -2.61 4.84; Cl20 -1.16 1.65 3.32; Cl21 -0.37 0.06 6.55"}, "notes": ["Some of the clean face's values are from a cell of another width.", "Ti(N(CH3)2)2Cl2* is bound differently on the clean face (Ti to 2 Si and 1 Ti; N to 1 Si (×2)), so the two faces' values are of unlike states."], "run_times": ["a search for a fragment's layers with the learned potential PET-MAD (136 atoms): 6,369 s on 16 vCPUs (AMD EPYC).", "anneals by molecular dynamics, and relaxations with a learned potential, and not DFT (112 atoms): 98 s on one shared H100.", "relaxations with a learned potential, and not DFT, 2 runs (112 to 133 atoms): 3 to 39 s each on one shared H100.", "rev-vdW-DF2 relaxation of a slab in our DFT code, 8 runs (112 to 133 atoms): 106 to 726 s each on 16 vCPUs (AMD EPYC).", "rev-vdW-DF2 single point on a slab in our DFT code, with a search for lower electronic states, 4 runs (112 to 133 atoms): 40 to 259 s each on 16 vCPUs (AMD EPYC).", "a search for a fragment's poses with the learned potential PET-MAD (133 atoms): 1,876 s on 16 vCPUs (AMD EPYC).", "r²SCAN+rVV10 single point on a slab in our DFT code, with a search for lower electronic states, 2 runs (112 to 133 atoms): 171 to 175 s each on 16 vCPUs (AMD EPYC).", "optB88-vdW single point on a slab in our DFT code, with a search for lower electronic states, 2 runs (112 to 133 atoms): 50 to 55 s each on 16 vCPUs (AMD EPYC).", "RPBE single point on a slab in our DFT code, with a search for lower electronic states, 2 runs (112 to 133 atoms): 42 to 101 s each on 16 vCPUs (AMD EPYC, Intel Xeon).", "rev-vdW-DF2 force constants of an adsorbate by finite differences in our DFT code, 4 runs (133 atoms): 694 to 969 s each on 16 vCPUs (AMD EPYC, Intel Xeon)."]}